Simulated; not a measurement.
{"formula": "C", "space_group": "Fd-3m", "property": "an insulator's quasiparticle gap, with spin–orbit coupling", "method": {"name": "G₀W₀ with spin–orbit coupling, starting from the crystal as relaxed in r²SCAN", "program": "dft", "run_in": "G₀W₀ from r²SCAN", "as_run": ["G₀W₀ from r²SCAN, by the DFT code, on the structure that r²SCAN relaxed in the DFT code, with the screening's full dependence on frequency and without phonons."], "in_general": "One step of many-body perturbation theory corrects the band edges, usually r²SCAN's. With elements beyond Ni, each then moves as spin–orbit coupling moves it in r²SCAN. Excitons and phonons are left out. On 23 heavy-atom crystals it missed measured gaps by 0.2 eV on average and 0.9 at worst, mostly too wide. Beyond those, CsF's was 0.8 too narrow. Copper's filled d levels make gaps about 1 eV too narrow, probably partly because our basis is incomplete. The DFT code calculates the quasiparticle levels, and r²SCAN's with and without the coupling. Our own scripts extrapolate the first in plane waves and k-points, interpolate them onto the crystal's denser bands, and add the coupling's effect.", "caveats": ["No parameter was fitted to measurement, but r²SCAN is G₀W₀'s usual start here because it came nearest to measured gaps in tests, which may have included this crystal."]}, "notes": ["G₀W₀ from r²SCAN, by the DFT code, on the structure that r²SCAN relaxed in the DFT code, with the screening's full dependence on frequency and without phonons."], "structure": {"origin_choice": 2, "cell": {"a": 3.56}, "sites": [["C", "8a", 0.125, 0.125, 0.125]], "relaxed_in": "r²SCAN", "starting_structure": "a measured one from the Crystallography Open Database"}, "values": {"band_gap_by_G₀W₀_in_eV": 5.76, "least_direct_gap_by_G₀W₀_in_eV": 7.6, "excess_of_the_least_direct_gap_over_the_band_gap_by_G₀W₀_in_eV": 1.84}, "notes_on_the_results": {"notes": ["Band gap by G₀W₀: 5.76 eV, indirect, from Γ to a point near k = (0.75, 0, 0). The least direct gap is 7.60 eV, at Γ. Here k is in the reciprocal axes of the conventional cell. No atom is heavy enough for spin–orbit coupling to matter, so it wasn't calculated.", "In r²SCAN, G₀W₀'s two edge states lie 4.37 eV apart. With bare exact exchange in place of r²SCAN's exchange and correlation they would lie 12.0 eV apart, so screening takes back 6.3 eV. The quasiparticles' weights Z are 0.84 at the top and 0.85 at the bottom.", "Convergence: 512 k-points, with the screening and the empty bands cut off at 100 eV, give an unconverged 5.42 eV. Extrapolating the mesh, from 216 and 512 points, changes that by +0.01 eV. Extrapolating the basis, by runs with harder PAW files and cutoffs of up to 600 eV on a coarser mesh, changes it by +0.33 eV. The numerical error is about ±0.06 eV, mostly from the basis."], "on_the_method": {"caveats": ["The numerical error is about ±0.06 eV, mostly from the basis."], "uncertainty_of_the_calculation": {"band gap": "0.06 eV"}}}, "run_times": {"this_calculation": ["G₀W₀@r²SCAN quasiparticle energies with their ground state, 6 runs (2 atoms): from 1 s (3×3×3 k-mesh, 30 bands, 100 eV screening cutoff) to 11 s (3×3×3 k-mesh, 381 bands, 600 eV screening cutoff) on 4 vCPUs (Intel Xeon), summing to 37 s.", "r²SCAN single point with band energies (2 atoms, 9×9×9 k-mesh, bands at 12 k-points): 1 s on 4 vCPUs (Intel Xeon).", "Together these used 2.5 vCPU-minutes."]}}